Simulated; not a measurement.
{"formula": "Fe5Si3", "space_group": "P6_3/mcm", "property": "plasma frequency and Fermi velocity", "method": {"name": "r²SCAN", "program": "The DFT code and BoltzTraP2 26.3.1", "known_error": "In our tests on 28 metals, its plasma frequencies missed the measured ones by 13% in the median and were mostly too high, most of all in the magnets Fe and FeSn, at 1.7 and 2.6 times the measured."}, "notes": ["BoltzTraP2 interpolated the bands from 1740 irreducible k-points. The sums over the Fermi surface are at 300 K, without spin–orbit coupling, averaged over magnetic domains. The plasma frequency is Drude's, unscreened. All electrons are taken to have one mean free path λ, which isn't calculated. Correlations that make electrons heavier are left out.", "These are the figures of the magnetic order that is given, and can change much with that order.", "The remaining notes are on the crystal's structure and ground state.", "r²SCAN puts the magnetic metals Cr, Fe and Co too low in energy beside many of their compounds, so one that has been made can seem unstable, most of all where that element is among its competing phases.", "r²SCAN can give a metal moments that are too large, or that the real one lacks, and can choose the wrong order."], "caution": "Some of these results are doubtful; see the notes after them.", "structure": {"cell": {"a": 6.72, "c": 4.67}, "sites": [["Fe", "4d", "1/3", "2/3", 0], ["Fe", "6g", 0.2345, 0, 0.25], ["Si", "6g", 0.6012, 0, 0.25]], "relaxed_in": "r²SCAN", "starting_structure": "a measured one from the Crystallography Open Database"}, "values": {"plasma_frequency_eV": 1.61, "rms_fermi_velocity_1e5_m_per_s": 1.46, "resistivity_times_mean_free_path_1e-16_ohm_m2": 30.4, "lowest_plasma_frequency_eV": 1.33, "highest_plasma_frequency_eV": 2.07, "resistivity_times_mean_free_path_along_best_axis_1e-16_ohm_m2": 20.1, "resistivity_times_mean_free_path_along_worst_axis_1e-16_ohm_m2": 40.9}, "ground_state": {"method": "r²SCAN", "program": "dft", "energy_above_hull_meV_per_atom": 6, "magnetic_order": "antiferromagnetic"}, "notes_on_the_results": {"notes": ["The plasma frequency is 1.33 eV in the ab plane and 2.07 along c, with a root mean square of 1.61.", "The resistivity times λ is 40.9 × 10⁻¹⁶ Ω m² in the ab plane and 20.1 along c, with a harmonic mean of 30.4.", "A check of the slopes at some points suggests that the interpolation makes the plasma frequency about 5% too low.", "The remaining notes are on the crystal's structure and ground state.", "In its magnetic order, a distortion strains the crystal by up to 1.2% and shifts atoms by up to 0.09 Å, which is averaged out in the structure that is given."]}, "run_times": {"this_property": ["r²SCAN single point with band energies, 22 runs (32 atoms, 352 k-points, spin-polarised): from 2.5 min (bands at 48 k-points) to 7.8 min (bands at 240 k-points) on 16 vCPUs, summing to 1.7 h.", "BoltzTraP2, band interpolation and Boltzmann transport, 5 runs (32 atoms): from 5 s (30 bands, 48 irreducible k-points) to 33 s (32 bands, 1,740 irreducible k-points) on 4 vCPUs (Intel Xeon), summing to 62 s.", "Together these used 27 vCPU-hours."]}}